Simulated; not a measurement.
{"formula": "Mg2Pt3O8", "space_group": "C2/m", "property": "large polarons", "method": {"name": "r²SCAN, by Fröhlich's model and Feynman's solution of it, from the band masses, the Born charges and the vibrations at Γ", "program": "dft", "known_error": "In our tests on six simple semiconductors and halides, the electrons' coupling lay within 20% of the value that follows from measurements in five (listed by Devreese, arXiv:cond-mat/0004497) and was half of it in CuCl (whose measured phonon we took from memory), and holes, edges of d or f bands and compounds of Pb, Bi or Po weren't tested."}, "notes": ["Spin–orbit coupling is left out. Where an edge is made of the levels of Pt, other than s levels, it can change that carrier's mass severalfold, and the other values change with the mass.", "Masses are in electron masses, at the polar phonons' energy from each band edge, and α is the Fröhlich coupling. The model leaves out short-range forces, which can trap a carrier whatever its α.", "Here k is in the reciprocal vectors of the cell that is given.", "The remaining notes are on the crystal's structure and ground state.", "In our tests on compounds of Rh, Ir, Pd, Pt or Au with oxygen or a halogen, the gap in r²SCAN was typically 30 to 50% narrower than HSE06's, which may itself be too wide."], "caution": "Some of these results are doubtful; see the notes after them.", "values": {"electron_frohlich_coupling": null, "electron_polaron_binding_meV": null, "electron_polaron_mass_m_e": null, "hole_frohlich_coupling": null, "hole_polaron_binding_meV": null, "hole_polaron_mass_m_e": null, "mean_longitudinal_polar_phonon_meV": 66}, "structure": {"cell": {"a": 9.634, "b": 6.03, "c": 5.297, "beta": 100.75}, "sites": [["Mg", "4i", 0.2976, 0, 0.9202], ["Pt", "2a", 0, 0, 0], ["Pt", "4h", 0, 0.2516, 0.5], ["O", "4i", 0.1046, 0, 0.3645], ["O", "4i", 0.3961, 0, 0.6274], ["O", "8j", 0.1224, 0.2276, 0.8574]], "relaxed_in": "r²SCAN", "starting_structure": "a calculated one from the Alexandria database"}, "ground_state": {"method": "r²SCAN", "program": "dft", "energy_above_hull_meV_per_atom": 35, "magnetic_order": "none"}, "notes_on_the_results": {"notes": ["ε∞ is 5.51 and ε₀ is 9.00, and 1/ε∞ − 1/ε₀, as a mean over directions, is 0.0729. The longitudinal polar modes that screen most lie between 34 and 88 meV.", "Electrons, at a point near k = (0.55, 0, −0.4): the conductivity mass is 1.1, and α uses ⟨√m⟩² = 1.2. Summed over the polar modes, α is 1.17, and with a mean phonon of 66 meV the length √(ħ/2mω) is 6.9 Å. The polaron is bound by 78.5 meV, and its mass is 1.4. None of these numbers for the electrons counts as a value, since in r²SCAN another valley at a point near k = (0.29, 0.47, 0.31), or a flat stretch of the band, lies within 0.05 eV of their edge, and the model leaves that out.", "Holes, at the zone-boundary point k = (1, 0, 0): the conductivity mass is 1.8, and α uses ⟨√m⟩² = 1.8. Summed over the polar modes, α is 1.48, and with a mean phonon of 65 meV the length √(ħ/2mω) is 5.6 Å. That is only a few atomic spacings, so the model's values are rough. The polaron is bound by 98.8 meV, and its mass is 2.3. None of these numbers for the holes counts as a value, since in r²SCAN another valley at a point near k = (0.92, 0, −0.53), or a flat stretch of the band, lies within 0.05 eV of their edge, and the model leaves that out.", "The remaining notes are on the crystal's structure and ground state.", "Another structure of this formula, one built by analogy with a form of Ca₂Pt₃O₈, in space group R-3m, lies 8 meV per atom below the crystal."]}, "run_times": {"this_property": ["r²SCAN DFPT Γ-point phonons, permittivity and Born charges with their ground state (13 atoms, 5×5×5 k-mesh, further k-points of its own for the field's response): 51 s on 16 vCPUs (AMD EPYC).", "r²SCAN single point with band energies, 2 runs (13 atoms, 72 k-points): 8 s (bands at 105 k-points) and 11 s (bands at 197 k-points) on 16 vCPUs (AMD EPYC).", "r²SCAN single point with band energies, 5 runs (13 atoms, 72 k-points): from 7 s (bands at 1 k-point) to 10 s (bands at 15 k-points) on 4 vCPUs (AMD EPYC), summing to 41 s.", "Together these used 21 vCPU-minutes."]}}